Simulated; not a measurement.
{"formula": "Li3Ni2SbO6", "space_group": "C2/m", "property": "magnetic ground state among collinear orders", "method": {"name": "r²SCAN+U (U = 2.4 eV on Ni)", "program": "dft", "known_error": "On oxides and halides with a U in our tests, it told rightly whether a magnet has a net moment or is an antiferromagnet in 158 of 184, missed measured ordered moments by 0.3 μB on average, and gave an order to 10 of 11 that really have none. Its competing phases and elements may have used one too. Put on one zero, their energies agreed within 0.13 meV per atom in nine of ten, but about one magnetic run in fifty ended in another state."}, "notes": ["The moments are spins alone, and a site's is that within a sphere whose radius is about 0.4 of its atom's shortest bond.", "A label such as O1 counts that element's sites, in the structure's order.", "The values with spin–orbit coupling rest on a further run, with no atom moved and the spins started along c. All the others leave it out.", "In our tests on oxides of divalent Mn or Ni, the gap in r²SCAN with a U was mostly too narrow, by up to 1.8 eV."], "caution": "Some of these results are doubtful; see the notes after them.", "values": {"magnetic_order": "antiferromagnetic", "kind_of_order_is_decided_in_this_method": true, "net_moment_μB_per_formula_unit": 0.0, "site_moments_μB": {"Ni": [1.69, -1.69], "O1": [0.08, -0.08], "O2": [0.08, -0.08, 0.0]}, "with_spin_orbit": {"sizes_of_spin_moments_μB": {"Ni": 1.68}}, "without_it_on_the_same_k_points": {"sizes_of_spin_moments_μB": {"Ni": 1.69}}, "list_of_orders": [{"order": "the ground state's order (spins opposed in 1/3 of the Ni–Ni pairs at 2.99 Å, 1/4 at 5.13 Å and 2/3 at 5.18 Å)", "energy_meV_per_magnetic_atom": -1.6}, {"order": "spins opposed in 1/3 of the Ni–Ni pairs at 2.99 Å, 3/4 at 5.13 Å and 2/3 at 5.18 Å", "energy_meV_per_magnetic_atom": -1.5}, {"order": "spins opposed in 1/3 of the Ni–Ni pairs at 2.99 Å, none at 5.13 Å and 2/3 at 5.18 Å", "energy_meV_per_magnetic_atom": -1.3}, {"order": "spins opposed in 1/3 of the Ni–Ni pairs at 2.99 Å, all at 5.13 Å and 2/3 at 5.18 Å", "energy_meV_per_magnetic_atom": -1.2}, {"order": "parallel spins", "energy_meV_per_magnetic_atom": 0}, {"order": "spins opposed in all of the Ni–Ni pairs at 2.99 Å, half at 5.13 Å and none at 5.18 Å", "energy_meV_per_magnetic_atom": 4.1}]}, "structure": {"cell": {"a": 5.181, "b": 8.964, "c": 5.135, "beta": 109.74}, "sites": [["Li", "2a", 0, 0, 0], ["Li", "4g", 0, 0.3248, 0], ["Ni", "4h", 0, 0.1664, 0.5], ["Sb", "2d", 0, 0.5, 0.5], ["O", "4i", 0.2578, 0, 0.7287], ["O", "8j", 0.237, 0.3404, 0.7333]], "relaxed_in": "r²SCAN+U (U = 2.4 eV on Ni)", "starting_structure": "a measured one from the Crystallography Open Database"}, "measured": ["The measured magnetic order is antiferromagnetic, with zigzag ferromagnetic chains in each honeycomb layer, at 1.5 K, by neutron diffraction, on a powder (Kurbakov et al., Physical Review B, 2017).", "The measured ordered moment of its Ni atoms is 1.62 μB, at a low temperature, by neutron diffraction, on a powder (Kurbakov et al., Physical Review B, 2017).", "A real order can be non-collinear, or repeat over a longer distance than any of the few arrangements that are calculated.", "An ordered moment that is measured by neutrons includes the orbital part, and in an antiferromagnet is lowered by zero-point fluctuations of the spins, while a calculated one is the spin within a sphere."], "ground_state": {"method": "r²SCAN+U", "program": "dft", "energy_above_hull_meV_per_atom": 0}, "notes_on_the_results": {"notes": ["By their coarse meshes of k-points, the list's energies can be several meV off.", "Learned potentials relaxed some other structures of this formula and put them higher, and DFT didn't calculate them, so one may still be lower.", "Spins are opposed in 1/3 of the Ni–Ni pairs at 2.99 Å. The spins form (110) layers 1.4 to 2.9 Å apart, two up and two down.", "This is the lowest state found from 13 collinear starts. The list's distances and energies, per Ni, are from rougher runs with fewer k-points, on the structure relaxed from parallel spins. With the full k-points, and relaxed only where that promised a gain, this state lies 1.6 meV per Ni below parallel spins. Relaxing this order promised next to no gain, so its structure is the one to which the parallel start relaxed. The list leaves out further states, from −0.4 up."]}}